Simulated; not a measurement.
{"formula": "CrMnP", "space_group": "Pnma", "property": "magnetic ground state among collinear orders", "method": {"name": "r²SCAN", "program": "dft", "known_error": "On metals of V to Ni other than oxides and halides in our tests, it told rightly whether a magnet has a net moment or is an antiferromagnet in 82 of 96, made strong magnets' net moments 14% too large on average, and gave moments to 13 of 22 that have no magnetic order. Its competing phases and elements may have used any of our builds. Put on one zero, their energies agreed within 0.13 meV per atom in nine of ten, but about one magnetic run in fifty ended in another state."}, "notes": ["The moments are spins alone, and a site's is that within a sphere whose radius is about 0.4 of its atom's shortest bond.", "Plain r²SCAN's moments in the antiferromagnetic metals that we tested were about right where the measured ones are large, but 1 to 2 μB too high where those are about 2 μB or less. Plain r²SCAN also gives moments, small or large, to many metals that have no magnetic order.", "r²SCAN's large moments on Cr made several metals' volumes over 5% too large in our tests."], "caution": "Some of these results are doubtful; see the notes after them.", "structure": {"cell": {"a": 6.071, "b": 3.432, "c": 6.886}, "sites": [["Cr", "4c", 0.0353, 0.25, 0.1664], ["Mn", "4c", 0.1389, 0.25, 0.5565], ["P", "4c", 0.2601, 0.25, 0.8617]], "relaxed_in": "r²SCAN", "starting_structure": "a calculated one from the Open Quantum Materials Database"}, "values": {"magnetic_order": "antiferromagnetic", "kind_of_order_is_decided_in_this_method": true, "net_moment_μB_per_formula_unit": 0.0, "site_moments_μB": {"Cr": [2.68, -2.68, 2.42, -2.42], "Mn": [1.64, -1.64, 1.37, -1.37], "P": [0.07, -0.07, 0.02, -0.02]}, "list_of_orders": [{"order": "the ground state's order (spins opposed in none of the Mn–Mn pairs at 2.49 Å, none of the Cr–Mn pairs at 2.67 Å, half at 2.79 Å and half of the Cr–Cr pairs at 3.19 Å)", "energy_meV_per_magnetic_atom": -95}, {"order": "spins opposed in none of the Mn–Mn pairs at 2.49 Å, none of the Cr–Mn pairs at 2.67 Å, all at 2.79 Å and all of the Cr–Cr pairs at 3.19 Å (2.0 μB on Mn)", "energy_meV_per_magnetic_atom": -94}, {"order": "spins opposed in none of the Mn–Mn pairs at 2.49 Å, 1/4 of the Cr–Mn pairs at 2.67 Å, 3/4 at 2.79 Å and half of the Cr–Cr pairs at 3.19 Å (1.7 to 2.3 μB on Mn)", "energy_meV_per_magnetic_atom": -71}, {"order": "spins opposed in all of the Mn–Mn pairs at 2.49 Å, none of the Cr–Mn pairs at 2.67 Å, 1/3 at 2.79 Å and none of the Cr–Cr pairs at 3.19 Å (2.0 μB on Mn)", "energy_meV_per_magnetic_atom": -38}, {"order": "Cr opposed to Mn (spins opposed in none of the Mn–Mn pairs at 2.49 Å, all of the Cr–Mn pairs at 2.67 Å, all at 2.79 Å and none of the Cr–Cr pairs at 3.19 Å) (2.4 μB on Mn)", "energy_meV_per_magnetic_atom": -26}, {"order": "parallel spins", "energy_meV_per_magnetic_atom": 0}]}, "ground_state": {"method": "r²SCAN", "program": "dft", "energy_above_hull_meV_per_atom": 0}, "notes_on_the_results": {"notes": ["By their coarse meshes of k-points, the list's energies can be several meV off.", "Spins are parallel out to 2.73 Å, and opposed in half of the Cr–Mn pairs at 2.76 Å and in half at 2.78 Å.", "This is the lowest state found from 60 collinear starts. The list's distances and energies, per Cr or Mn atom, are from rougher runs with fewer k-points, on the structure relaxed from parallel spins. With the two compared states relaxed and with the full k-points, this state lies 118 meV per Cr or Mn atom below parallel spins. The list leaves out further states, from −68 up.", "By our own fit to the orders' energies, the couplings compete. So a non-collinear order, which this search leaves out, is likely to be lower.", "In its magnetic order, a distortion shifts atoms by up to 0.04 Å, which is averaged out in the structure that is given."]}}